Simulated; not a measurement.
{"formula": "CuInO2", "space_group": "P6_3/mmc", "property": "point defect", "of": {"defect": "N on O's site"}, "method": {"name": "HSE06 supercell at one k-point, with the atoms held where r²SCAN left them after a search in PBEsol, and corrected for its size", "program": "VASP 6.6.1, with our DFT code for the band gap and the permittivities, and pydefect 0.10.1 for the correction", "known_error": "Only two deep acceptors' levels were checked, which were 0.06 and 0.13 eV deeper than measured; it binds localised holes less deeply than our study in r²SCAN, by up to 2 eV in the widest gaps."}, "notes": ["Charges from +1 to −1 were calculated, in a supercell of 72 atoms whose images lie 9.9 Å apart. There, at one mean-value k-point, away from Γ, VASP relaxed eight defect structures with PBEsol, and then, with r²SCAN, the best at each charge that the defect held. A relaxation stops, often at its first step in the second functional, once it is predicted to gain under 4 meV more in the first or 8 meV in the second, and that gain is counted. One that runs out of steps may have up to 50 meV left. The size correction (after Kumagai and Oba) uses a static permittivity of 6.7 to 9.0 by axis.", "Only the nearest neighbours are listed, so longer bonds may be left out.", "The remaining notes are on the crystal's structure and ground state.", "r²SCAN binds monovalent Cu in oxides too weakly against divalent Cu and the metal, by about 0.1 eV for each Cu atom in our test against measurement. So it makes Cu₂O unstable against CuO and Cu, though the real one is stable.", "r²SCAN puts Cu's and Ag's filled d levels too high, so such a compound's gap is typically 0.8 to 1.5 eV too narrow, and can close."], "structure": {"cell": {"a": 3.307, "c": 11.545}, "sites": [["Cu", "2c", "1/3", "2/3", 0.25], ["In", "2a", 0, 0, 0], ["O", "4f", "1/3", "2/3", 0.0916]], "relaxed_in": "r²SCAN", "starting_structure": "a calculated one from the Open Quantum Materials Database"}, "values": {"host_band_gap_eV": 1.68, "stable_charges": [0, -1], "further_charges_may_be_stable": true, "transition_levels": [{"charges": "0/-1", "above_valence_band_eV": 0.57, "below_conduction_band_eV": 1.11}]}, "ground_state": {"method": "r²SCAN", "program": "our DFT code", "energy_above_hull_meV_per_atom": 21, "magnetic_order": "none"}, "notes_on_the_results": {"notes": ["VASP then ran HSE06 on two of the defect's structures and on the perfect cell, with the atoms held. Those are the states that were stable in r²SCAN or might become so, and the hybrid hasn't tested any other charge. The valence-band top is the perfect cell's highest level, moved by r²SCAN's step from its k-point to the true top, and the gap of 1.7 eV is HSE06's by our DFT code.", "As the Fermi level rises through the gap, the defect's charge goes from 0 to −1. (0/−1) lies 0.57 eV above the valence-band top and 1.11 eV below the conduction-band bottom. No positive state was found to be stable in the gap (but no starting structure put a second hole into the first one's distortion).", "Counting from the valence-band top, the study from r²SCAN's energies, in the same gap, has (0/−1) at 0.65 eV. That study's energy at a charge of 0 isn't plain r²SCAN's, whose self-interaction tends to spread a carrier. The trapped hole's energy is taken from its orbital, as calculated in the same structure without that carrier.", "At a charge of −1, it has 1 Cu at 1.80 Å and 3 In at 2.13 Å, where O had 1 Cu at 1.83 Å and 3 In at 2.18 Å. At a charge of 0, with one unpaired electron and 41% of the atoms' spin on one Cu, it has 1 Cu at 1.79 Å and 3 In at 2.15 Å, where O had 1 Cu at 1.83 Å and 3 In at 2.18 Å.", "With self-interaction taken out, the study in r²SCAN traps a hole 0.65 eV from the valence-band top, at a charge of 0. Methods can differ by half an eV or more on such a carrier, even on one structure."]}, "run_times": {"this_property": ["Our DFT code, r²SCAN single point (8 atoms, 98 k-points): 5 s on 4 vCPUs (AMD EPYC).", "Our DFT code, HSE06 single point with band energies (8 atoms, 192 k-points, bands at 2 k-points): 37 s on 16 vCPUs (AMD EPYC).", "Our DFT code, r²SCAN single point with band energies (8 atoms, 243 k-points, bands at 4 k-points): 5 s on 4 vCPUs (AMD EPYC).", "Our DFT code, r²SCAN DFPT Γ-point phonons, permittivity and Born charges with their ground state (8 atoms, 300 k-points, further k-points of its own for the field's response): 36 s on 16 vCPUs (AMD EPYC).", "pydefect, finite-size charge corrections, 12 runs: 2 to 3 s each on 4 vCPUs, summing to 27 s.", "Its runs, timed or not, include those on the perfect crystal, and the semilocal search for the defect's structures."]}}